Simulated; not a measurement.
{"formula": "MnTaO5", "space_group": "Pnma", "property": "orbital make-up of the electronic states", "method": {"name": "r²SCAN+U (U = 1.7 eV on Mn), with Löwdin's projections of the states", "program": "our DFT code", "known_error": "In our tests on eleven compounds of Cr to Ni, VASP's U, which acts on other orbitals than our DFT code's, gave the d states 1 to 9 points more of the valence edge, in one made the lowest empty state another band's, and moved the d states' centre up by up to 0.4 eV and the anion's p down by up to 0.6 in the five where those were compared, while another choice of orbitals often changes a share by 10 to 60% of itself."}, "notes": ["Our DFT code projects the states on free atoms' orbitals, made orthogonal by Löwdin's method, and our own script averages over energy, so counts and shares are approximate.", "A shell's centre is the mean energy of the middle 80% of its filled states, over all its element's atoms, and its marks are the means around their 10% and 90% points. Its count includes its share of the bonds, so a formally empty shell has one too.", "What a shell has below the lowest energy that is counted, as in the 2s bands of N, O and F, is left out, so its count can be short.", "Energies are from the valence-band top, and states are counted down to −12 eV. A shell may have gaps between its marks, so its centre is a mean and needn't be a level. Weight in a distant band can pull a mark far out, and the centre too.", "The U lowers the filled states of the shell that it acts on and raises the empty ones, so these figures depend on its size.", "The shares of the highest filled and the lowest empty state are means over any states that are degenerate with them. Those within 0.3 eV can differ, since a flatter band nearby can outweigh that state.", "The rest of the states lies in shells that aren't named, such as most elements' outer s, or in no orbital, as between the atoms. Most metals' empty p shells aren't projected on, so their neighbours' counts and shares take in part of that weight.", "These states are calculated without spin–orbit coupling, which would split Ta 5d.", "The remaining notes are on the crystal's structure and ground state.", "In our tests on oxides, the gap in r²SCAN with a U missed measured ones by 0.5 eV on average, and was about as often too wide as too narrow.", "r²SCAN+U can choose the wrong magnetic order, or give one to a crystal that really has none."], "caution": "The crystal's structure or ground state is in some doubt; see the notes after the results.", "structure": {"cell": {"a": 11.726, "b": 5.525, "c": 6.895}, "sites": [["Mn", "4c", 0.1551, 0.25, 0.4708], ["Ta", "4c", 0.4421, 0.25, 0.6613], ["O", "4a", 0, 0, 0], ["O", "4c", 0.0832, 0.25, 0.683], ["O", "4c", 0.2956, 0.25, 0.5239], ["O", "8d", 0.123, 0.5005, 0.3485]], "relaxed_in": "r²SCAN+U (U = 1.7 eV on Mn)", "starting_structure": "a guess, made by putting other elements into another crystal's structure, and relaxing or resizing it with learned potentials"}, "values": {"filled_shells": {"Mn 3d": {"electrons_per_atom": 4.7, "centre_eV": -4.53, "lower_mark_eV": -6.1, "upper_mark_eV": -0.9}, "Ta 5d": {"electrons_per_atom": 2.3, "centre_eV": -4.36, "lower_mark_eV": -6.3, "upper_mark_eV": -2.2}, "O 2p": {"electrons_per_atom": 4.8, "centre_eV": -3.11, "lower_mark_eV": -5.8, "upper_mark_eV": -0.9}}, "shares_within_0.3_eV_of_the_valence_band_top_percent": {"O 2p": 68, "Mn 3d": 28, "Ta 5d": 3, "the rest": 2}, "shares_within_0.3_eV_of_the_conduction_band_bottom_percent": {"Mn 3d": 53, "O 2p": 29, "Ta 5d": 10, "the rest": 8}, "shares_of_the_highest_filled_state_percent": {"O 2p": 72, "Mn 3d": 25, "Ta 5d": 2, "the rest": 1}, "shares_of_the_lowest_empty_state_percent": {"Mn 3d": 56, "O 2p": 23, "Ta 5d": 14, "the rest": 7}}, "ground_state": {"method": "r²SCAN+U", "program": "our DFT code", "energy_above_hull_meV_per_atom": 223, "magnetic_order": "antiferromagnetic"}, "notes_on_the_results": {"notes": ["The remaining notes are on the crystal's structure and ground state.", "The electrons with a U may settle in several states, and this is the lowest that a search found in this cell."]}, "run_times": {"this_property": ["Our DFT code, r²SCAN+U single point with density of states (28 atoms, 60 k-points, 400-point k-mesh for the density of states, spin-polarised): 3.2 min on 16 vCPUs (AMD EPYC)."]}}